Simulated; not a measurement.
{"formula": "Nb2Ir2GaSb", "space_group": "I-42d", "property": "point defect", "of": {"defect": "interstitial H"}, "method": {"name": "r²SCAN supercell at one k-point, searched from several starting structures in PBEsol, corrected for its size, and set against HSE06's band edges", "program": "VASP 6.6.1, with our DFT code for the band edges and the permittivity, and pydefect 0.10.1 for the correction", "known_error": "Hydrogen's levels were 0.07 eV from measured ones on average in eight semiconductors; formation energies were 0.5 eV off for Schottky and Frenkel pairs, nearly all in halides, and a like calculation of neutral oxygen vacancies was 0.8 eV off."}, "notes": ["Charges from +1 to −1 were calculated, in a supercell of 60 atoms whose images lie 11.4 Å apart. There, at one mean-value k-point, away from Γ, VASP relaxed 14 defect structures with PBEsol, and then, with r²SCAN, the best at each charge that the defect held. A relaxation stops, often at its first step in the second functional, once it is predicted to gain under 4 meV more in the first or 8 meV in the second, and that gain is counted. One that runs out of steps may have up to 50 meV left. The size correction (after Kumagai and Oba) uses a static permittivity of 28, from our DFT code's perturbation theory with r²SCAN. That functional gives this crystal a direct gap of only 0.55 eV, so the permittivity is a rough one, from a coarse k-mesh that avoids the points of high symmetry.", "This method can miss carriers that trap themselves on low-spin Co in its oxides, so it may miss one on Ir here, and a shallow level may in truth be deep.", "H₂ is taken as no richer than at 1000 K and 1 bar, and all else is at 0 K.", "Only its likeliest places were calculated, so a lower one may have been missed. Only the nearest neighbours are listed, so longer bonds may be left out.", "The remaining notes are on the crystal's structure and ground state.", "In an intermetallic compound, boride, carbide or silicide of a transition metal, the gap in r²SCAN can be too wide as well as too narrow."], "structure": {"cell": {"a": 6.107, "c": 12.198}, "sites": [["Nb", "8c", 0, 0, 0.2445], ["Ir", "8d", 0.2458, 0.25, 0.125], ["Ga", "4a", 0, 0, 0], ["Sb", "4b", 0, 0, 0.5]], "relaxed_in": "r²SCAN", "starting_structure": "a calculated one from the Open Quantum Materials Database"}, "values": {"host_band_gap_eV": 0.97, "stable_charges": [1, 0], "transition_levels": [{"charges": "+1/0", "above_valence_band_eV": 0.97, "below_conduction_band_eV": 0.01, "kind": "shallow donor"}], "formation_energy_with_fermi_level_at_valence_band_top_eV": {"+1": 0.55, "0": 1.52, "-1": 3.06}, "formation_energy_with_fermi_level_in_mid_gap_eV": 1.04, "growth_for_these_energies": {"favours_the_defect": "most", "chemical_potentials_from_elements_at_0_K_eV": {"H": -0.71}, "in_equilibrium_with": ["H₂ gas at 1000 K and 1 bar"]}}, "ground_state": {"method": "r²SCAN", "program": "our DFT code", "energy_above_hull_meV_per_atom": 0, "magnetic_order": "none"}, "notes_on_the_results": {"notes": ["Aligned by the mean electrostatic potential, HSE06's valence-band top lies 0.26 eV below r²SCAN's, and its conduction-band bottom 0.17 eV above r²SCAN's, whose gap is 0.54 eV with the supercell's settings. These values leave out spin–orbit coupling, which narrows the ground state's gap by 0.02 eV. Unless it is said below, a deep level stays put while those edges move, so its depth changes by that edge's shift.", "The level (+1/0) is shallow: no deeper state of its electron was found by a search that began in PBEsol, and a hydrogen-like model with a calculated band mass of 0.29 free-electron masses binds it by under 0.01 eV. No negative state was found to be stable in the gap (though the crossing (+1/−1) lies only 0.28 eV inside the conduction band).", "At a charge of +1, it has 1 Ir at 1.66 Å.", "At a charge of −1 it or the atoms near it can rearrange, but the best such structure that was found misses being stable by 0.56 eV where it comes nearest: it has 1 Nb at 1.77 Å."]}, "run_times": {"this_property": ["Our DFT code, r²SCAN single point (12 atoms, 36 k-points): 15 s on 4 vCPUs (Intel Xeon).", "Our DFT code, HSE06 single point with band energies (12 atoms, 75 k-points, bands at 4 k-points): 89 s on 16 vCPUs (AMD EPYC).", "Our DFT code, r²SCAN single point with band energies (12 atoms, 75 k-points, bands at 4 k-points): 15 s on 4 vCPUs (Intel Xeon).", "Our DFT code, r²SCAN DFPT permittivity and Born charges with their ground state (12 atoms, 32 k-points): 17 min on 4 vCPUs (Intel Xeon).", "Our DFT code, r²SCAN DFPT Γ-point phonons with their ground state (12 atoms, 32 k-points): 15 min on 16 vCPUs (Intel Xeon).", "pydefect, finite-size charge corrections, 14 runs: 2 s each on 4 vCPUs (AMD EPYC), summing to 28 s.", "Its runs, timed or not, include those on the perfect crystal, and any on an element, but not those behind its hull of competing phases."]}}